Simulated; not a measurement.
{"formula": "YNiB4", "space_group": "I4/mmm", "property": "plasma frequency and Fermi velocity", "method": {"name": "r²SCAN", "program": "The DFT code and BoltzTraP2 26.3.1", "known_error": "In our tests on 28 metals, its plasma frequencies missed the measured ones by 13% in the median and were mostly too high, most of all in the magnets Fe and FeSn, at 1.7 and 2.6 times the measured."}, "notes": ["BoltzTraP2 interpolated the bands from 102 irreducible k-points. The sums over the Fermi surface are at 300 K, without spin–orbit coupling. The plasma frequency is Drude's, unscreened. All electrons are taken to have one mean free path λ, which isn't calculated. Correlations that make electrons heavier are left out."], "values": {"plasma_frequency_eV": 2.72, "rms_fermi_velocity_1e5_m_per_s": 3.17, "resistivity_times_mean_free_path_1e-16_ohm_m2": 23.1, "lowest_plasma_frequency_eV": 2.69, "highest_plasma_frequency_eV": 2.78, "resistivity_times_mean_free_path_along_best_axis_1e-16_ohm_m2": 21.8, "resistivity_times_mean_free_path_along_worst_axis_1e-16_ohm_m2": 23.8}, "structure": {"cell": {"a": 7.511, "c": 8.508}, "sites": [["Y", "4d", 0, 0.5, 0.25], ["Y", "4e", 0, 0, 0.2962], ["Ni", "8i", 0.2274, 0, 0], ["B", "16l", 0.2237, 0.3881, 0], ["B", "16m", 0.233, 0.233, 0.1524]], "relaxed_in": "r²SCAN", "starting_structure": "a calculated one from the Materials Project"}, "ground_state": {"method": "r²SCAN", "program": "dft", "energy_above_hull_meV_per_atom": 0, "magnetic_order": "none"}, "notes_on_the_results": {"notes": ["The plasma frequency is 2.69 eV in the ab plane and 2.78 along c, with a root mean square of 2.72.", "The resistivity times λ is 23.8 × 10⁻¹⁶ Ω m² in the ab plane and 21.8 along c, with a harmonic mean of 23.1."]}, "run_times": {"this_property": ["r²SCAN single point with band energies, 3 runs (24 atoms, 192 k-points): from 6 s (bands at 40 k-points) to 18 s (bands at 320 k-points) on 16 vCPUs (AMD EPYC), summing to 32 s.", "BoltzTraP2, band interpolation and Boltzmann transport, 2 runs (24 atoms, 6 bands): 2 s (102 irreducible k-points) and 3 s (40 irreducible k-points) on 4 vCPUs (Intel Xeon).", "Together these used 8.9 vCPU-minutes."]}}